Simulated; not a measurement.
{"formula": "Zr4Co2In3Ga2", "space_group": "P2/m", "property": "orbital make-up of the electronic states", "method": {"name": "r²SCAN, with Löwdin's projections of the states", "program": "our DFT code", "known_error": "In our tests on 61 crystals, our DFT code and VASP agreed within 0.05 eV on a centre and 1 point on a share nine times in ten, but another choice of orbitals often changes a share by 10 to 60% of itself, and typically moves a centre by 0.1 eV, or by 0.3 for an early metal's d and 0.7 for a metal's p."}, "notes": ["Our DFT code projects the states on free atoms' orbitals, made orthogonal by Löwdin's method, and our own script averages over energy, so counts and shares are approximate.", "A shell's centre is the mean energy of the middle 80% of its filled states, over all its element's atoms, and its marks are the means around their 10% and 90% points. Its count includes its share of the bonds, so a formally empty shell has one too.", "Energies are from the Fermi level, and states are counted down to −12 eV, or −17 for Zr 4d, In 5s, In 5p, Ga 4s and Ga 4p. A shell may have gaps between its marks, so its centre is a mean and needn't be a level. Weight in a distant band can pull a mark far out, and the centre too.", "Densities of states are of both spins, and are converged to about 5%, except beside narrow peaks and in dips. Those at the Fermi level are averaged over about 0.1 eV, so beside a steep edge they take in its tail.", "The rest of the states lies in shells that aren't named, such as most elements' outer s, or in no orbital, as between the atoms. Most metals' empty p shells aren't projected on, so their neighbours' counts and shares take in part of that weight.", "These states are calculated without spin–orbit coupling, which would split In 5p.", "The remaining notes are on the crystal's structure and ground state.", "r²SCAN puts the magnetic metals Cr, Fe and Co too low in energy beside many of their compounds, so one that has been made can seem unstable, most of all where that element is among its competing phases.", "r²SCAN can give a metal moments that are too large, or that the real one lacks, and can choose the wrong order."], "structure": {"cell": {"a": 7.351, "b": 3.248, "c": 8.814, "beta": 92.67}, "sites": [["Zr", "2m", 0.2942, 0, 0.5702], ["Zr", "2m", 0.3344, 0, 0.1364], ["Co", "2n", 0.4311, 0.5, 0.3609], ["In", "1b", 0, 0.5, 0], ["In", "2n", 0.0516, 0.5, 0.3297], ["Ga", "2n", 0.3405, 0.5, 0.8528]], "relaxed_in": "r²SCAN", "starting_structure": "a calculated one, made by putting other elements into a structure from the Materials Project or the Crystallography Open Database and relaxing it with the learned potential PET-OMat"}, "values": {"filled_shells": {"Zr 4d": {"electrons_per_atom": 3.1, "centre_eV": -2.14, "lower_mark_eV": -5.1, "upper_mark_eV": -0.5}, "Co 3d": {"electrons_per_atom": 7.8, "centre_eV": -2.19, "lower_mark_eV": -3.4, "upper_mark_eV": -1.0}, "In 5s": {"electrons_per_atom": 1.1, "centre_eV": -5.9, "lower_mark_eV": -8.6, "upper_mark_eV": -2.2}, "In 5p": {"electrons_per_atom": 2.2, "centre_eV": -2.95, "lower_mark_eV": -7.1, "upper_mark_eV": -0.6}, "Ga 4s": {"electrons_per_atom": 1.1, "centre_eV": -6.61, "lower_mark_eV": -8.5, "upper_mark_eV": -3.1}, "Ga 4p": {"electrons_per_atom": 2.2, "centre_eV": -2.69, "lower_mark_eV": -6.3, "upper_mark_eV": -0.6}}, "states_at_the_fermi_level_per_eV_per_atom": 0.37, "mean_states_per_eV_per_atom_in_ranges_from_the_fermi_level": {"−1.5 to 0 eV": 0.75, "−0.3 to 0 eV": 0.51, "0 to 0.3 eV": 0.34, "0 to 1.5 eV": 0.54}, "shares_at_the_fermi_level_percent": {"Zr 4d": 50, "In 5p": 16, "Co 3d": 16, "Ga 4p": 11, "In 5s": 1, "Ga 4s": 1, "the rest": 6}, "states_at_the_fermi_level_per_eV_per_atom_of_its_element": {"Zr 4d": 0.51, "Co 3d": 0.32, "In 5s": 0.02, "In 5p": 0.22, "Ga 4s": 0.017, "Ga 4p": 0.22}}, "ground_state": {"method": "r²SCAN", "program": "our DFT code", "energy_above_hull_meV_per_atom": 47, "magnetic_order": "antiferromagnetic"}, "notes_on_the_results": {"notes": ["Within 1.5 eV of the Fermi level the density of states, per eV and atom and averaged over about 0.1 eV, is highest (1.20) at the lower end of that range. Within 1.5 eV of the Fermi level it is lowest (0.33) at +0.15 eV."]}, "run_times": {"this_property": ["Our DFT code, r²SCAN single point with density of states (22 atoms, 132 k-points, 720-point k-mesh for the density of states, spin-polarised): 4.8 min on 16 vCPUs (AMD EPYC)."]}}